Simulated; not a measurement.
{"formula": "Zr3Ni6Ga2", "space_group": "Im-3m", "property": "relaxed structure and formation energy", "method": {"name": "r²SCAN", "program": "dft", "known_error": "On alloys and other crystals with few anions or none in our tests, it missed measured formation enthalpies by 0.05 eV per atom and volumes by 1.5% on average. Its competing phases and elements may have used any of our builds. Put on one zero, their energies agreed within 0.13 meV per atom in nine of ten, but about one magnetic run in fifty ended in another state."}, "notes": ["A learned potential took the relaxation's first steps, and DFT finished it. No distortion of lower symmetry was looked for, except any that an order of spins or orbitals brings, so the crystal may be unstable against one.", "The hull is built from a list of measured and predicted phases of these elements, in the same method. Most of those were relaxed by a learned potential and then loosely by DFT, which in a few left the potential's cell as it was.", "In our tests the cohesive energies of 22 transition metals missed by 0.4 eV per atom on average, and a compound carries its elements' errors in proportion.", "The states at the Fermi level are averaged over about 0.1 eV.", "The formation energy is relative to ω-Zr (lower in r²SCAN than its usual form), ferromagnetic fcc Ni and α-Ga.", "Our list of phases has no other structure of this formula, so none was compared."], "values": {"formation_energy_eV_per_atom": -0.545, "energy_above_hull_meV_per_atom": 25, "cohesive_energy_eV_per_atom": 5.15, "band_gap_eV": 0.0, "states_at_fermi_level_per_eV_per_atom": 0.85, "unenhanced_sommerfeld_coefficient_mJ_per_K2_per_mol_of_atoms": 2.01, "density_g_per_cm3": 8.19, "volume_Å3_per_atom": 14.11, "magnetic_order": "none", "dimensions_of_bonding": 3, "is_polar": false, "nearest_neighbours_Å": {"Ni–Ga": 2.41, "Zr–Ni": 2.67}, "neighbours": {"Zr": "8 Ni (4 at 2.67 and 4 at 2.97 Å), 4 Ga at 3.03 Å and 4 Zr at 3.38 Å", "Ni": "2 Ga at 2.41 Å, 6 Ni (4 at 2.47 and 2 at 2.68 Å) and 4 Zr (2 at 2.67 and 2 at 2.97 Å)", "Ga": "6 Ni at 2.41 Å and 6 Zr at 3.03 Å [icosahedron]"}, "lowest_mixture_of_other_formulas": [{"formula": "ZrNi3", "space_group": "P6_3/mmc", "share_of_atoms": 0.364, "formation_energy_eV_per_atom": -0.441, "structure_is_from": "the Materials Project"}, {"formula": "Ni2ZrGa", "space_group": "P6_3/mmc", "share_of_atoms": 0.364, "formation_energy_eV_per_atom": -0.606, "structure_is_from": "OQMD"}, {"formula": "ZrNiGa", "space_group": "P-62m", "share_of_atoms": 0.273, "formation_energy_eV_per_atom": -0.691, "structure_is_from": "the Materials Project"}], "energy_above_that_mixture_meV_per_atom": 25}, "structure": {"cell": {"a": 8.53}, "sites": [["Zr", "12e", 0.28, 0, 0], ["Ni", "24h", 0, 0.3429, 0.3429], ["Ga", "8c", 0.25, 0.25, 0.25]], "relaxed_in": "r²SCAN", "before_relaxation": {"source": "a calculated one from the Alexandria database", "space_group": "Im-3m", "cell": {"a": 8.605}, "sites": [["Zr", "12e", 0.2775, 0, 0], ["Ni", "24h", 0, 0.3437, 0.3437], ["Ga", "8c", 0.25, 0.25, 0.25]]}}, "notes_on_the_results": {"notes": ["The Ni₂ZrGa in the mixture lies 66 meV per atom below a measured form, which is in space group Fm-3m (COD 1522464).", "The relaxed crystal is itself among the listed phases, one from Alexandria.", "No lower state came from starting with parallel or opposed spins."]}, "run_times": {"relaxation_and_ground_state": ["The learned potential PET-OMat, first guess at the structure, which DFT may not use (22 atoms): 12 s on 4 vCPUs (AMD EPYC).", "r²SCAN single point, 9 runs (22 atoms): from 16 s (128 k-points, light settings) to 50 s (5×5×5 k-mesh, spin-polarised, light settings) on 4 vCPUs (Intel Xeon), summing to 4.5 min.", "r²SCAN single point, 11 runs (spin-polarised, light settings): from 11 s (44 atoms, 54 k-points) to 86 s (22 atoms, 5×5×5 k-mesh) on 16 vCPUs, summing to 7.3 min.", "r²SCAN relaxation (22 atoms, 5×5×5 k-mesh, 5 steps): 12 s on 16 vCPUs (AMD EPYC).", "r²SCAN single point with band energies (22 atoms, 6×6×6 k-mesh, bands at 47 k-points): 8 s on 16 vCPUs (AMD EPYC).", "Together these used 2.4 vCPU-hours."]}}